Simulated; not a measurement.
{"title": "Co-reactant's ligand exchange, on β-Si₃N₄(0001) with 6.0 NH₂ and 6.0 NH per nm²: first Ti(NMe₂)₄ binds at N–H and loses NMe₂ as HNMe₂; then NH₃ replaces the grafted group's NMe₂ with NH₂, releasing HNMe₂; and in this step NH₃ replaces the grafted group's NMe₂ with NH₂, releasing HNMe₂", "sort": "co-reactant's ligand exchange", "process": "Steps of this sort occur in a co-reactant's half-cycle of atomic layer deposition. These molecules and this surface are one of many combinations that were calculated for comparison, and need not be a working process.", "equation": "N–Ti(NH₂)(NMe₂)₂* + NH₃ → N–Ti(NH₂)₂(NMe₂)* + HNMe₂", "notation": "A star marks what is bound to the surface. The atoms before a grafted atom count the surface's hydrogens that its ligands have taken, and it may be bonded to more. NMe₂ is dimethylamido.", "surface": "β-Si₃N₄(0001) with 6.0 NH₂ and 6.0 NH per nm², carrying the product of N–H* + Ti(NMe₂)₄ → N–Ti(NMe₂)₃* + HNMe₂, and then of N–Ti(NMe₂)₃* + NH₃ → N–Ti(NH₂)(NMe₂)₂* + HNMe₂. Its Ti atom is bonded to one NH of the face's own", "molecules": ["Ti(NMe₂)₄, tetrakis(dimethylamido)titanium (TDMAT)", "NH₃, ammonia", "HNMe₂, dimethylamine"], "series": [{"series": "on β-Si₃N₄(0001) with 6.0 NH₂ and 6.0 NH per nm²: first M(NMe₂)₄ binds at N–H and loses NMe₂ as HNMe₂; then NH₃ replaces the grafted group's NMe₂ with NH₂, releasing HNMe₂; and in this step NH₃ replaces the grafted group's NMe₂ with NH₂, releasing HNMe₂", "what_changes": "the central atom M", "here": "Ti"}, {"series": "on β-Si₃N₄(0001) with 6.0 NH₂ and 6.0 NH per nm²: first TiL₄ binds at N–H and loses L as HL; then NH₃ replaces the grafted group's L with NH₂, releasing HL; and in this step NH₃ replaces the grafted group's L with NH₂, releasing HL", "what_changes": "the ligand L", "here": "NMe₂"}, {"series": "on β-Si₃N₄(0001) with 6.0 NH₂ and 6.0 NH per nm²: NH₃ replaces one NMe₂ of grafted Ti(NMe₂)₄ after another", "what_changes": "the number of ligands already replaced", "here": 1}], "method": {"slab": "The slab was cut from the bulk crystal, with five atomic planes. Its lowest layers are held at the bulk's places, and their cut bonds are capped with H. Its top was annealed with the learned potential PET-MAD-S 1.6, and r²SCAN+rVV10 then chose among several forms. The cell has r²SCAN+rVV10's own lattice constants. The crystal's own narrow channels run straight through the slab, to its held back. For this record DFT relaxed all but the 60 held atoms of the slab's 180 (TiSi₄₅C₄H₅₈N₇₂), in a periodic cell of 13.16 by 13.16 Å at 120° (1.50 nm²) that is 27.5 Å high. Any DFT that went into making the slab beforehand, as for its lattice constants, was done in our DFT code, another plane-wave PAW code.", "dft": "Plane-wave PAW DFT in VASP 6.6.1, with a cutoff of 500 eV, the Γ point alone, Gaussian smearing of 0.01 eV and a dipole correction. Each gas is one molecule in a box, at the same cutoff. The PAW datasets are VASP's C_GW_new, H_GW, N_GW_new, Si and Ti_sv_GW, whose projectors are applied in real space on slabs. Structures were converged on r²SCAN+rVV10's own forces, to 0.03 eV/Å unless a doubt says otherwise, by our optimiser, in which a learned potential only chooses the next point. Each energy is then a single point from a fresh start, with its total moment held at a whole number. Where a closed shell on a slab had orbitals that polarise easily, or a narrow gap, a start with opposed moments was tried too, and a triplet if that won, if the gap was narrow or, in r²SCAN+rVV10, if one atom had filled and empty levels close together. A molecule with a small gap was tried at other total moments. Other methods began from r²SCAN+rVV10's moments, and on a slab kept an open shell's total. The lowest state is given, and that search can miss a lower one. The values in HSE06-D3(BJ), rev-vdW-DF2 and RPBE are such single points on r²SCAN+rVV10's structures, and not those methods' own minima or saddles. RPBE has no dispersion term, so can put a state that dispersion binds, as it does a large adsorbed molecule, far too high. Short launches in RPBE start each run, seed its spins, and print the charges of r²SCAN+rVV10's orbitals, which they then hold still. Their energies and forces, of which VASP can warn, aren't used.", "search": "Paths were searched with the potential PET-MAD (PET-MAD-S 1.6, learned from r²SCAN without spin), with D3(BJ) added. From 7 choices of reacting atoms it relaxed 194 poses with the bonds half made, tried to climb from 28 of them to saddles, and drove the bonds from 20 other starts, and found 37 paths, repeats included. The choices were of these sorts: at the grafted Ti, with the molecule's hydrogen going straight to the NMe₂; at the grafted Ti, with the molecule's proton passed on by an NH₂ bonded to one Si; at the grafted Ti, with the molecule's proton passed on by an NH bonded to one Si and one Ti; at the grafted Ti, with the molecule's proton passed on by an NH bonded to two Si. A second learned potential made 142 further searches for saddles and relaxed 200 poses of the adsorbed gas. 4 of the lowest paths were then tried in DFT. The record gives one that runs downhill from the gas if there is one, and otherwise the lowest, preferring those without side reactions. Each saddle has a negative curvature in DFT, and was followed down on both sides. A lower path, or another reaction altogether, may exist. Any barrier between the gas and the path's start wasn't searched for in DFT.", "clusters": "A value “on a cluster” is the slab's in HSE06-D3(BJ), plus the named method's less HSE06-D3(BJ)'s on C2H15N5Ti, which is cut from each structure around the reacting atoms, with H on its 3 cut bonds. A gas is its own cluster. Those runs are PySCF's, all-electron and scalar-relativistic (X2C), with density fitting and no counterpoise correction. The functionals are in x2c-TZVPPall with added diffuse functions, and the VV10 and rVV10 terms are evaluated on densities that were converged without them. CCSD(T) is on restricted Hartree–Fock orbitals in x2c-TZVPPall, with a frozen core, and without the empty natural orbitals that MP2 and HSE06 hardly fill. MP2 adds those orbitals and the step to x2c-QZVPPall with diffuse functions, without extrapolating. Whatever the cluster leaves out, such as most of a molecule's binding by dispersion, stays the hybrid's. As a test of the cut, the change from r²SCAN+rVV10 to HSE06-D3(BJ) in the barrier differs by 0.01 eV between cluster and slab, or 1% of that value. In six other cases, ωB97M-V's values on a cluster lay a mean 0.07 eV (6%) from its values on the whole slab in our DFT code, mostly binding more, and 0.19 eV (25%) for one adsorption.", "zero_point_terms": "They are harmonic, from the vibrations of 20 atoms at and around the reacting bonds, with all the others held. Each is for r²SCAN+rVV10's own states, and needn't suit a method whose value is between others. DFT's are from central differences of 0.03 Å, which soften the turning of an X–H, so that a free H₂'s or HF's reads up to about 200i cm⁻¹. "}, "known_errors": ["This sort of step missed our check against measurements. Against 4 measured apparent activation energies, of silanes with silica's OH and of water with Al–CH₃, with zero-point terms added, r²SCAN+rVV10 was off by 0.27 eV on average (31% of their mean size), and too low in 2. On the same structures the error was 0.26 eV (30%) in HSE06-D3(BJ), 0.28 eV (33%) in rev-vdW-DF2, 0.48 eV (56%) in RPBE. Of 5 differences over 0.3 eV between those cases, r²SCAN+rVV10 had the right sign in 3, and was off by 0.45 eV (55%) on average. One reference was measured in supercritical CO₂, and one is our slope through two measured rates. No barrier of a metal precursor, or on a nitride, was checked. As a rough test of energies, one molecule's ligand exchanges in r²SCAN+rVV10 released this share of a whole cycle's measured heat, which includes the film's condensation: 72% for Al₂O₃. These checks, and any counts of repeated searches, are from calculations in our DFT code, another code. On our DFT code's structures for 81 cases, VASP's barriers and energies differed from that code's by a mean 0.016 eV in r²SCAN+rVV10 (1.4% of their mean size), by 0.009 eV or less in HSE06-D3(BJ) and RPBE (under 1%), and by 0.031 eV in rev-vdW-DF2 (3%). In the 38 quickest of 64 cases that were repeated whole, r²SCAN+rVV10's values differed by a median 0.013 eV (1%). But three of those searches ended with another path or site, and had values up to fourfold, or 1.5 eV, apart.", "In 97 random steps of this kind, searched with one potential, a second search with twice the tries found a path more than 0.1 eV lower, or one with no barrier, in 16, where barriers averaged 0.9 eV. Three slower ones hadn't ended, and neither search can find a mechanism that wasn't among its routes.", "In our DFT code, a finer k-mesh moved barriers and reaction energies by under 0.01 eV on average (under 1%), and by 0.17 eV at most.", "Energies are electronic ones, extrapolated to no smearing, with no zero-point, thermal or entropy terms and no spin–orbit coupling. They hold for this slab and coverage, and the slab's size wasn't varied for this case."], "reacting_bonds": {"site_and_mechanism": "at the grafted Ti, with the molecule's hydrogen going straight to the NMe₂", "bonds_to_form": ["H182–N160", "Ti158–N181"], "bonds_to_break": ["N181–H182"], "bonds_free_to_break_or_stay": ["Ti158–N160"]}, "outcome": "One saddle was found on the path.", "values": [{"quantity": "barrier", "definition": "The energy of the saddle less that of the adsorbed complex. The path itself starts 0.23 eV above the latter, and no barrier between those two was calculated.", "eV": {"r²SCAN+rVV10": 0.93, "CCSD(T) on a cluster": 1.07, "HSE06-D3(BJ)": 1.02, "rev-vdW-DF2": 0.95, "RPBE": 1.26, "ωB97M-V on a cluster": 1.08}, "agreement": "The slab's 3 methods with dispersion span 0.09 eV, or 10% of r²SCAN+rVV10's value.", "zero_point_term_to_add_eV": {"r²SCAN+rVV10": -0.11}}, {"quantity": "saddle's energy from the gas", "definition": "The energy of the saddle less that of the reactants apart. It's negative where the saddle lies below the gas's level.", "eV": {"r²SCAN+rVV10": 0.57, "CCSD(T) on a cluster": 0.75, "HSE06-D3(BJ)": 0.69, "rev-vdW-DF2": 0.64, "RPBE": 1.3, "ωB97M-V on a cluster": 0.75}, "agreement": "The slab's 3 methods with dispersion agree on the sign, and span 0.12 eV, or 21% of r²SCAN+rVV10's value. RPBE, without dispersion, has the same sign as r²SCAN+rVV10.", "zero_point_term_to_add_eV": {"r²SCAN+rVV10": -0.04}}, {"quantity": "reverse barrier", "definition": "The energy of the saddle less that of the path's end.", "eV": {"r²SCAN+rVV10": 0.35, "CCSD(T) on a cluster": 0.48, "HSE06-D3(BJ)": 0.33, "rev-vdW-DF2": 0.33, "RPBE": 0.23, "ωB97M-V on a cluster": 0.45}, "agreement": "The slab's 3 methods with dispersion span 0.02 eV, or 6% of r²SCAN+rVV10's value.", "zero_point_term_to_add_eV": {"r²SCAN+rVV10": -0.19}}, {"quantity": "largest rise", "definition": "Each method's own largest rise from one state to a later one, between the reactants and the products, among the states that it calculated. In r²SCAN+rVV10 it's from the adsorbed complex to the saddle.", "eV": {"r²SCAN+rVV10": 0.93, "CCSD(T) on a cluster": 1.07, "HSE06-D3(BJ)": 1.02, "rev-vdW-DF2": 0.95, "RPBE": 1.3, "ωB97M-V on a cluster": 1.08}, "agreement": "The slab's 3 methods with dispersion span 0.09 eV, or 10% of r²SCAN+rVV10's value.", "zero_point_term_to_add_eV": {"r²SCAN+rVV10": -0.11}}, {"quantity": "adsorption energy", "definition": "The energy of the adsorbed complex less that of the reactants apart. It's negative where the gas binds, before it reacts. Only places near the reacting sites were searched.", "eV": {"r²SCAN+rVV10": -0.35, "CCSD(T) on a cluster": -0.33, "HSE06-D3(BJ)": -0.34, "rev-vdW-DF2": -0.31, "RPBE": 0.04, "ωB97M-V on a cluster": -0.33}, "agreement": "The slab's 3 methods with dispersion agree on the sign, and span 0.04 eV, or 11% of r²SCAN+rVV10's value. RPBE, without dispersion, has the opposite sign to r²SCAN+rVV10.", "zero_point_term_to_add_eV": {"r²SCAN+rVV10": 0.07}}, {"quantity": "reaction energy", "definition": "The energy of the products apart less that of the reactants apart. It's negative where the step releases energy. The surface after was relaxed from this path's end, and may not be in its lowest form.", "eV": {"r²SCAN+rVV10": 0.32, "CCSD(T) on a cluster": 0.35, "HSE06-D3(BJ)": 0.3, "rev-vdW-DF2": 0.3, "RPBE": -0.07, "ωB97M-V on a cluster": 0.26}, "agreement": "The slab's 3 methods with dispersion agree on the sign, and span 0.02 eV, or 6% of r²SCAN+rVV10's value. RPBE, without dispersion, has the opposite sign to r²SCAN+rVV10.", "zero_point_term_to_add_eV": {"r²SCAN+rVV10": 0.02}}, {"quantity": "reaction energy to the lowest product found", "definition": "The same equation's energy, to the lowest product of a separate search over sites and conformers, which a learned potential proposed and DFT relaxed. No path to that product was calculated. This case's series take this value. Its route or site, before it relaxed: at the grafted Ti, with the molecule's hydrogen going straight to the NMe₂. In it Ti158 is bonded to N160, N177, N133 and N181; N181 is bonded to H183, H184 and Ti158.", "eV": {"r²SCAN+rVV10": 0.22, "HSE06-D3(BJ)": 0.19, "rev-vdW-DF2": 0.2, "RPBE": -0.16}, "agreement": "The slab's 3 methods with dispersion agree on the sign, and span 0.03 eV, or 14% of r²SCAN+rVV10's value. RPBE, without dispersion, has the opposite sign to r²SCAN+rVV10."}, {"quantity": "reaction energy before anything leaves", "definition": "The energy of the path's end less that of the reactants apart.", "eV": {"r²SCAN+rVV10": 0.22, "CCSD(T) on a cluster": 0.27, "HSE06-D3(BJ)": 0.36, "rev-vdW-DF2": 0.31, "RPBE": 1.07, "ωB97M-V on a cluster": 0.3}, "agreement": "The slab's 3 methods with dispersion agree on the sign, and span 0.14 eV, or 64% of r²SCAN+rVV10's value. RPBE, without dispersion, has the same sign as r²SCAN+rVV10.", "zero_point_term_to_add_eV": {"r²SCAN+rVV10": 0.15}}, {"quantity": "desorption energy of what leaves", "definition": "The energy of the products apart less that of the path's end. It includes the surface's relaxation afterwards, and no barrier to it was searched for.", "eV": {"r²SCAN+rVV10": 0.1, "CCSD(T) on a cluster": 0.08, "HSE06-D3(BJ)": -0.06, "rev-vdW-DF2": -0.01, "RPBE": -1.14, "ωB97M-V on a cluster": -0.04}, "agreement": "The slab's 3 methods with dispersion disagree on the sign, and span 0.16 eV. RPBE, without dispersion, has the opposite sign to r²SCAN+rVV10. ωB97M-V on a cluster has the opposite sign to r²SCAN+rVV10.", "zero_point_term_to_add_eV": {"r²SCAN+rVV10": -0.13}}], "rate_constants": {"about": "log₁₀ of rates in s⁻¹ over one saddle at one site, by harmonic transition-state theory. Each takes its method's energies, and r²SCAN+rVV10's quantum vibrations of the atoms that the zero-point terms cover, with those under 50 cm⁻¹ raised to that. The spread is that of the methods with dispersion. It isn't the whole error, since tunnelling, other paths, anharmonic motion and the other atoms' entropy are left out. None is given where a barrier is too low for the theory, or from a molecule that the method binds by under 3kT. They haven't been checked against measurements, and aren't rates of growth or etching.", "tables": [{"of": "From the gas over the saddle. It's for a free site and an ideal gas at 1 Torr, and holds while adsorbed molecules mostly desorb again. None is given where they would mostly fill the site.", "rates": [{"celsius": 100, "log10_per_second": {"r²SCAN+rVV10": -4.7, "CCSD(T) on a cluster": -7.0, "HSE06-D3(BJ)": -6.2, "rev-vdW-DF2": -5.6, "RPBE": -14.6, "ωB97M-V on a cluster": -7.1}, "spread_in_decades": 2.4}, {"celsius": 200, "log10_per_second": {"r²SCAN+rVV10": -3.2, "CCSD(T) on a cluster": -5.0, "HSE06-D3(BJ)": -4.3, "rev-vdW-DF2": -3.9, "RPBE": -10.9, "ωB97M-V on a cluster": -5.1}, "spread_in_decades": 1.9}, {"celsius": 300, "log10_per_second": {"r²SCAN+rVV10": -2.1, "CCSD(T) on a cluster": -3.6, "HSE06-D3(BJ)": -3.1, "rev-vdW-DF2": -2.7, "RPBE": -8.5, "ωB97M-V on a cluster": -3.7}, "spread_in_decades": 1.6}, {"celsius": 400, "log10_per_second": {"r²SCAN+rVV10": -1.4, "CCSD(T) on a cluster": -2.6, "HSE06-D3(BJ)": -2.2, "rev-vdW-DF2": -1.9, "RPBE": -6.8, "ωB97M-V on a cluster": -2.7}, "spread_in_decades": 1.3}]}, {"of": "From the adsorbed complex over the saddle. The molecule can desorb instead, so this doesn't rank gases by how readily they react.", "rates": [{"celsius": 100, "log10_per_second": {"r²SCAN+rVV10": 1.1, "CCSD(T) on a cluster": -0.8, "HSE06-D3(BJ)": -0.2, "rev-vdW-DF2": 0.8, "RPBE": null, "ωB97M-V on a cluster": -0.9}, "spread_in_decades": 2.0}, {"celsius": 200, "log10_per_second": {"r²SCAN+rVV10": 3.5, "CCSD(T) on a cluster": 1.9, "HSE06-D3(BJ)": 2.4, "rev-vdW-DF2": 3.2, "RPBE": null, "ωB97M-V on a cluster": 1.8}, "spread_in_decades": 1.7}, {"celsius": 300, "log10_per_second": {"r²SCAN+rVV10": 5.0, "CCSD(T) on a cluster": 3.7, "HSE06-D3(BJ)": 4.1, "rev-vdW-DF2": 4.8, "RPBE": null, "ωB97M-V on a cluster": 3.7}, "spread_in_decades": 1.3}, {"celsius": 400, "log10_per_second": {"r²SCAN+rVV10": 6.1, "CCSD(T) on a cluster": 5.0, "HSE06-D3(BJ)": 5.4, "rev-vdW-DF2": 5.9, "RPBE": null, "ωB97M-V on a cluster": 4.9}, "spread_in_decades": 1.2}]}]}, "notes": ["Where two minima follow each other on the path, the saddle between them wasn't located. They can differ in conformation or in bonding.", "HSE06-D3(BJ)'s exact exchange is on VASP's coarser grid (PRECFOCK = Fast). "], "states": {"about": "All of these are r²SCAN+rVV10's, unless a key names another method. An atom's number is its place in the cell, and a bonded neighbour is any atom within about 1.3 times the sum of the covalent radii, which at a saddle can be a mere contact. Energies count from the surface before the step, with any arriving gas far away. An imaginary wavenumber is from DFT's curvature along a direction that the optimiser's model gave, so its size is roughly a lower limit. Stiff vibrations are the harmonic ones above 1300 cm⁻¹, of the atoms around the reacting bonds alone. A slab's gap and edges are those of the whole thin slab at its k-points, surface states and underside included, so they aren't the material's own. Where a molecule has no bound empty level, its LUMO is a state of its box. The dipole is the whole cell's, and is positive where its positive end is on top. Bader's charges are from VASP's smooth valence density, in basins that critic2 found, and in tests lay up to 0.23 e from those of our DFT code (about 6% of Si's, and 10% of H's). ", "in_order": [{"state": "the surface before the step", "is": "a minimum", "lengths_Å": {"Ti158–N160": 1.89}, "bonded_neighbours_Å": {"Ti158": "N160 1.89, N177 1.90, N169 1.92, N133 1.93", "N160": "C161 1.44, C159 1.45, Ti158 1.89"}, "bader_charges_e": {"Ti158": 2.08, "N160": -1.26}, "gap_eV": {"r²SCAN+rVV10": 3.1, "HSE06-D3(BJ)": 4.11}, "band_edges_from_the_vacuum_eV": {"r²SCAN+rVV10": {"highest_filled": -4.38, "lowest_empty": -1.27}, "HSE06-D3(BJ)": {"highest_filled": -4.99, "lowest_empty": -0.87}}, "dipole_e_Å": 0.64}, {"state": "the arriving gas", "is": "a molecule of NH₃", "lengths_Å": {"N181–H182": 1.01}, "stiff_vibrations_per_cm": [1663, 1665, 3449, 3570, 3574], "bonded_neighbours_Å": {"N181": "H183 1.01, H182 1.01, H184 1.01", "H182": "N181 1.01"}, "bader_charges_e": {"N181": -1.23, "H182": 0.41}, "homo_lumo_gap_eV": {"r²SCAN+rVV10": 6.21, "HSE06-D3(BJ)": 6.75}}, {"state": "the adsorbed complex", "is": "a minimum off the path, the lowest that was found with the gas whole, which may lie at another site", "energy_eV": -0.35, "lengths_Å": {"N181–H182": 1.01, "N181–H147": 2.01, "H182–N134": 2.38}, "bonded_neighbours_Å": {"N134": "H139 1.01, H136 1.02, Si87 1.74", "H147": "N141 1.02", "N181": "H184 1.01, H182 1.01, H183 1.02", "H182": "N181 1.01"}, "bader_charges_e": {"N134": -1.64, "H147": 0.49, "N181": -1.31, "H182": 0.44, "sum over the atoms from the gas": 0.01}, "gap_eV": {"r²SCAN+rVV10": 3.14, "HSE06-D3(BJ)": 4.09}, "dipole_e_Å": 0.66}, {"state": "the path's start", "is": "a minimum", "energy_eV": -0.13, "lengths_Å": {"H182–N160": 3.71, "Ti158–N181": 3.55, "N181–H182": 1.01, "Ti158–N160": 1.92}}, {"state": "intermediate 1", "is": "a minimum", "energy_eV": -0.09, "lengths_Å": {"H182–N160": 2.96, "Ti158–N181": 2.53, "N181–H182": 1.01, "Ti158–N160": 1.94}}, {"state": "the saddle", "is": "a saddle", "energy_eV": 0.57, "lengths_Å": {"H182–N160": 1.26, "Ti158–N181": 2.24, "N181–H182": 1.31, "Ti158–N160": 2.15}, "angles_deg": {"N181–H182–N160": 145, "Ti158–N160–H182": 76, "H182–N181–Ti158": 71, "N160–Ti158–N181": 68}, "imaginary_wavenumber_per_cm": 1117, "bonded_neighbours_Å": {"Ti158": "N177 1.90, N169 1.91, N133 1.96, N160 2.15, N181 2.24", "N160": "H182 1.26, C161 1.45, C159 1.45, Ti158 2.15", "N181": "H184 1.01, H183 1.01, H182 1.31, Ti158 2.24", "H182": "N160 1.26, N181 1.31"}, "bader_charges_e": {"Ti158": 2.13, "N160": -1.27, "N181": -1.36, "H182": 0.5}, "gap_eV": {"r²SCAN+rVV10": 2.39, "HSE06-D3(BJ)": 3.54}, "dipole_e_Å": 0.78}, {"state": "the path's end", "is": "a minimum", "energy_eV": 0.22, "lengths_Å": {"H182–N160": 1.02, "Ti158–N181": 2.02, "N181–H182": 2.06, "Ti158–N160": 2.27}, "bonded_neighbours_Å": {"Ti158": "N177 1.90, N169 1.92, N181 2.02, N133 2.02, N160 2.27", "N160": "H182 1.02, C159 1.46, C161 1.47, Ti158 2.27", "N181": "H183 1.01, H184 1.02, Ti158 2.02", "H182": "N160 1.02"}, "bader_charges_e": {"Ti158": 2.12, "N160": -1.23, "N181": -1.36, "H182": 0.47}, "gap_eV": {"r²SCAN+rVV10": 2.78, "HSE06-D3(BJ)": 3.88}, "dipole_e_Å": 0.87}, {"state": "the surface after the step", "is": "a minimum", "lengths_Å": {"Ti158–N181": 1.92}, "stiff_vibrations_per_cm": [1510, 1515, 3291, 3457, 3500, 3557, 3597], "bonded_neighbours_Å": {"Ti158": "N177 1.90, N133 1.90, N169 1.91, N181 1.92", "N181": "H183 1.01, H184 1.01, Ti158 1.92"}, "bader_charges_e": {"Ti158": 2.1, "N181": -1.41}, "gap_eV": {"r²SCAN+rVV10": 2.81, "HSE06-D3(BJ)": 3.93}, "band_edges_from_the_vacuum_eV": {"r²SCAN+rVV10": {"highest_filled": -4.26, "lowest_empty": -1.45}, "HSE06-D3(BJ)": {"highest_filled": -4.86, "lowest_empty": -0.94}}, "dipole_e_Å": 0.74}, {"state": "the leaving gas", "is": "a molecule of C₂H₇N", "lengths_Å": {"H182–N160": 1.01}, "bonded_neighbours_Å": {"N160": "H182 1.01, C159 1.45, C161 1.45", "H182": "N160 1.01"}, "bader_charges_e": {"N160": -1.14, "H182": 0.39}, "homo_lumo_gap_eV": {"r²SCAN+rVV10": 5.13, "HSE06-D3(BJ)": 5.61}}]}, "structures": {"about": "Positions in Å of the reacting groups and the atoms that hold them, with the vacuum along +z. The slab is periodic in its plane, so two bonded atoms may be printed a cell apart. The minima and saddles are r²SCAN+rVV10's.", "the path's start": "N133 1.93 8.92 14.45; Ti158 2.28 9.23 16.30; C159 2.23 6.88 18.21; N160 1.55 7.74 17.27; C161 0.14 7.42 17.16; H162 3.29 7.14 18.27; H163 2.15 5.82 17.92; H164 1.79 6.96 19.22; H165 -0.41 7.67 18.08; H166 -0.32 7.95 16.32; H167 0.00 6.34 16.98; N169 1.51 10.88 16.99; N177 4.15 9.24 16.54; N181 3.44 9.76 19.60; H182 3.40 8.98 20.25; H183 2.54 9.82 19.15; H184 3.54 10.60 20.17", "the saddle": "N133 1.92 9.01 14.56; Ti158 2.16 9.54 16.43; C159 2.42 6.54 16.70; N160 1.52 7.60 17.11; C161 0.12 7.23 17.06; H162 3.46 6.86 16.83; H163 2.29 6.26 15.65; H164 2.26 5.63 17.31; H165 -0.04 6.23 17.49; H166 -0.47 7.94 17.64; H167 -0.28 7.22 16.03; N169 0.98 10.99 16.86; N177 3.98 10.08 16.38; N181 2.51 9.26 18.62; H182 1.91 8.19 18.15; H183 2.02 9.85 19.28; H184 3.44 9.08 19.00", "the path's end": "N133 1.91 9.02 14.60; Ti158 2.20 9.63 16.51; C159 2.42 6.44 16.59; N160 1.54 7.52 17.04; C161 0.12 7.27 16.76; H162 3.45 6.68 16.84; H163 2.35 6.33 15.51; H164 2.14 5.48 17.06; H165 -0.19 6.27 17.09; H166 -0.48 8.01 17.31; H167 -0.07 7.37 15.69; N169 1.26 11.29 16.73; N177 4.08 9.89 16.39; N181 2.26 9.55 18.53; H182 1.63 7.65 18.04; H183 2.15 10.41 19.06; H184 2.78 8.90 19.11"}, "run_times": ["search for the lowest product with the learned potential PET-MAD and D3(BJ), 3 runs (184 to 196 atoms): 1,031 to 1,886 s each on 16 vCPUs (AMD EPYC, Intel Xeon).", "first guesses at the step's saddles with the learned potential PET-MAD and D3(BJ), 3 runs (184 to 196 atoms): 602 to 1,939 s each on 16 vCPUs (AMD EPYC, Intel Xeon).", "relaxations with a learned potential, and not DFT, 4 runs (174 to 186 atoms): 43 to 61 s each on one shared H100.", "checks of the proposed structures with the learned potential PET-MAD and D3(BJ), 4 runs (184 to 196 atoms): 88 to 247 s each on 8 vCPUs (AMD EPYC, Intel Xeon).", "search for the step's paths with the learned potential PET-MAD and D3(BJ) (184 atoms): 13,091 s on 16 vCPUs (AMD EPYC).", "searches for saddles and their ends with a learned potential, and not DFT, 3 runs (184 atoms): 19 to 448 s each on one shared H100.", "single points of a molecule or a capped cluster in HSE06-D3(BJ), ωB97M-V, r²SCAN+rVV10, in a triple-zeta basis, in PySCF, 7 runs (4 to 23 atoms): 7 to 185 s each on 8 vCPUs (AMD EPYC, Intel Xeon).", "CCSD(T) of a molecule or a capped cluster in a triple-zeta basis, with MP2 in a quadruple-zeta one, in PySCF, 4 runs (19 to 23 atoms): 377 to 1,062 s each on 16 vCPUs (AMD EPYC, Intel Xeon).", "CCSD(T) of a molecule or a capped cluster in a triple-zeta basis, with MP2 in a quadruple-zeta one, in PySCF, 3 runs (4 to 13 atoms): 7 to 151 s each on 8 vCPUs (AMD EPYC, Intel Xeon)."]}